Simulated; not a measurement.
{"formula": "K2BaBr6", "space_group": "P-1", "property": "spin–orbit splittings at the band edges", "method": {"name": "r²SCAN with spin–orbit coupling", "program": "dft", "known_error": "In our tests on 11 semiconductors with no atom heavier than tellurium, r²SCAN's split-off energies were typically 5% under the measured ones (in Carrier and Wei, arXiv:cond-mat/0403409), while its gaps are usually too narrow, and its spin splittings have had only one test against measurement (Sakano et al., arXiv:1205.3005)."}, "notes": ["The bands, and so the gap, were made self-consistent with spin–orbit coupling, with no atom moved.", "The crystal has an inversion, which with time reversal keeps every level twofold, so no band's spins are split.", "Coordinates of k are in the reciprocal axes of the conventional cell.", "The remaining notes are on the crystal's structure and ground state.", "The gap of a halide in r²SCAN+rVV10 is typically 25 to 35% too narrow, by our tests."], "values": {"r²SCAN_gap_without_the_coupling_eV": 2.37, "r²SCAN_gap_with_the_coupling_eV": 2.32, "valence_top_at": "near k = (0.5, 0.54, 0.12)", "conduction_bottom_at": "near k = (−0.02, 0.41, 0.22)", "valence_spin_splitting_meV": 0, "valence_spin_splitting_coefficient_α_eV_Å": 0, "conduction_spin_splitting_meV": 0, "conduction_spin_splitting_coefficient_α_eV_Å": 0}, "structure": {"cell": {"a": 4.681, "b": 7.977, "c": 8.991, "alpha": 69, "beta": 82.82, "gamma": 76.11}, "sites": [["K", "2i", 0.23, 0.6152, 0.7102], ["Ba", "1a", 0, 0, 0], ["Br", "2i", 0.1631, 0.6634, 0.3223], ["Br", "2i", 0.3036, 0.1009, 0.5511], ["Br", "2i", 0.3601, 0.2557, 0.0701]], "relaxed_in": "r²SCAN+rVV10", "starting_structure": "a calculated one from the Alexandria database"}, "ground_state": {"method": "r²SCAN+rVV10", "program": "dft", "energy_above_hull_meV_per_atom": 41, "magnetic_order": "none"}, "notes_on_the_results": {"notes": ["Without the coupling, neither edge is a threefold level that lies clear of the other bands, so no split-off energy is given."]}, "run_times": {"this_property": ["r²SCAN single point, 2 runs (9 atoms): 13 s (36 k-points) and 13 s (140 k-points) on 4 vCPUs (Intel Xeon).", "r²SCAN single point with band energies, 2 runs (9 atoms, 36 k-points): 10 s (bands at 60 k-points) and 55 s (bands at 148 k-points) on 4 vCPUs (AMD EPYC).", "r²SCAN+SOC single point with band energies (9 atoms, 36 k-points, with a search for the band edges over many further k-points): 16 s on 16 vCPUs (AMD EPYC).", "Together these used 10 vCPU-minutes."]}}